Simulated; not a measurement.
{"formula": "ZnBr2·2H2O", "space_group": "Immm", "property": "refractive index and optical absorption", "method": {"name": "r²SCAN+rVV10 by independent particles, moved to HSE06's gap, without excitons, local fields, phonons or spin–orbit coupling", "program": "dft", "known_error": "In our tests on three crystals of molecules or rare-gas atoms the refractive index was 6 to 9% too high, partly because their relaxed cells are denser than the measured ones."}, "notes": ["The onsets rest on HSE06's gap, which is too narrow in such crystals, and leave out excitons, which lower a real edge and so take back much of that error, or reverse it. In our two tests, that gap lay 0.3 and 0.4 eV above the measured edge of absorption.", "The remaining notes are on the crystal's structure and ground state.", "In a crystal of molecules, the gap in r²SCAN+rVV10 was typically 35 to 45% narrower than by G₀W₀ in our tests."], "caution": "Some of these results are doubtful; see the notes after them.", "values": {"refractive_index_at_long_wavelengths": 1.7, "electronic_permittivity": 2.89, "refractive_index_at_589_nm": 1.73, "refractive_index_at_589_nm_by_polarisation": {"along a": 1.72, "along b": 1.74, "along c": 1.72}, "birefringence_at_long_wavelengths": 0.026, "birefringence_at_589_nm": 0.026, "abbe_number": 36, "onset_of_direct_absorption_at_1_per_μm_eV": 5.09, "onset_above_band_gap_eV": 0.04, "onset_of_direct_absorption_at_10_per_μm_eV": 5.76, "direct_absorption_at_589_nm_per_μm": 0, "efficiency_of_an_ideal_solar_cell_0.5_μm_thick_by_direct_absorption_percent": 0.0}, "structure": {"cell": {"a": 7.594, "b": 10.61, "c": 10.109}, "sites": [["Zn", "2a", 0, 0, 0], ["Zn", "4h", 0, 0.1506, 0.5], ["O", "4g", 0, 0.1961, 0], ["O", "8m", 0.1868, 0, 0.149], ["H", "8l", 0, 0.2484, 0.0788], ["H", "16o", 0.264, 0.0727, 0.1578], ["Br", "4f", 0.2544, 0.5, 0], ["Br", "8l", 0, 0.2853, 0.3108]], "relaxed_in": "r²SCAN+rVV10", "starting_structure": "a measured one from the Crystallography Open Database"}, "ground_state": {"method": "r²SCAN+rVV10", "program": "dft", "energy_above_hull_meV_per_atom": 1, "magnetic_order": "none"}, "notes_on_the_results": {"notes": ["Every transition is moved up by 0.79 eV, which makes the least direct gap 5.04 eV, as in HSE06. That is also its band gap.", "The transition across r²SCAN+rVV10's least direct gap, at Γ, is allowed: its Kane energy 2|p|²/m is 2.63 eV, as a mean over polarisations (7.9 along a, 0.00 along b and 0.00 along c). Another strong transition lies only 0.05 eV higher, and isn't counted.", "Some polarisation reaches 1 per μm at 5.05 eV, and at 5.36 eV all of them do, a spread of 0.31 eV. By axis, it is first reached at 5.05 eV along a, 5.36 eV along b and 5.10 eV along c.", "Up to 12 eV, the mean ε₂, smoothed by 0.1 eV, has peaks of 2.0 at 6.6 eV, 3.9 at 8.5 eV, 4.4 at 9.4 eV and 4.4 at 9.9 eV.", "Spin–orbit coupling, which is left out, narrows the least direct gap by 0.14 eV, and may move the onsets by as much.", "The remaining notes are on the crystal's structure and ground state.", "Its volume ends 5% smaller than in the measured structure from which it began. The calculation leaves out thermal and zero-point expansion."]}, "run_times": {"this_property": ["HSE06 single point with band energies (27 atoms, 16 k-points, bands at 3 k-points): 29 s on 16 vCPUs (AMD EPYC).", "r²SCAN+rVV10 single point with independent-particle optics (27 atoms, 45 k-points, 148 bands, k·p interpolation between the k-points): 82 s on 4 vCPUs (AMD EPYC).", "r²SCAN+rVV10 single point with independent-particle optics (27 atoms, 45 k-points, 1 k-point for the optics, 48 empty bands): 49 s on 4 vCPUs (AMD EPYC).", "Together these used 16 vCPU-minutes."]}}